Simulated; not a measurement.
{"formula": "Ba3CaP2Cl2", "space_group": "Cm", "property": "electric field gradients and quadrupole couplings", "method": {"name": "r²SCAN+rVV10", "program": "dft", "known_error": "In our tests on 74 crystals, 83 quadrupole couplings of various elements lay typically 10% from the measured ones, and within 25% four times in five, though small ones can be far off."}, "notes": ["The gradients are for atoms at rest. Vzz is the tensor's principal value of largest size. A coupling is the size of eQVzz/h, for the isotope's tabulated quadrupole moment Q (Stone, IAEA, INDC(NDS)-0833, 2021). A site's number counts its element's sites in the structure's order.", "The remaining notes are on the crystal's structure and ground state.", "The gap in r²SCAN+rVV10 is typically 20 to 30% too narrow, by our tests."], "caution": "Some of these results are doubtful; see the notes after them.", "structure": {"cell": {"a": 14.813, "b": 4.525, "c": 7.845, "beta": 100.26}, "sites": [["Ba", "2a", 0, 0, 0], ["Ba", "2a", 0.2362, 0, 0.7437], ["Ba", "2a", 0.5067, 0, 0.4953], ["Ca", "2a", 0.7155, 0, 0.233], ["P", "2a", 0.1254, 0, 0.3619], ["P", "2a", 0.6191, 0, 0.8784], ["Cl", "2a", 0.3574, 0, 0.1351], ["Cl", "2a", 0.8637, 0, 0.5932]], "relaxed_in": "r²SCAN+rVV10", "starting_structure": "a calculated one, made by putting other elements into a structure from the Materials Project or the Crystallography Open Database and relaxing it with the learned potential PET-OMat"}, "values": {"sites": {"Ba1": {"Vzz_1e21_V_per_m2": 4.4, "asymmetry": 0.12, "isotope": "137Ba", "quadrupole_coupling_size_MHz": 25.1, "highest_NQR_line_MHz": 12.6}, "Ba2": {"Vzz_1e21_V_per_m2": 6.64, "asymmetry": 0.62, "isotope": "137Ba", "quadrupole_coupling_size_MHz": 37.9, "highest_NQR_line_MHz": 20.1}, "Ba3": {"Vzz_1e21_V_per_m2": 2.39, "asymmetry": 0.05, "isotope": "137Ba", "quadrupole_coupling_size_MHz": 13.6, "highest_NQR_line_MHz": 6.82}, "Ca": {"Vzz_1e21_V_per_m2": 2.74, "asymmetry": 0.11, "isotope": "43Ca", "quadrupole_coupling_size_MHz": 2.7, "highest_NQR_line_MHz": 0.579}, "P1": {"Vzz_1e21_V_per_m2": -1.02, "asymmetry": 0.94}, "P2": {"Vzz_1e21_V_per_m2": 1.85, "asymmetry": 0.44}, "Cl1": {"Vzz_1e21_V_per_m2": 1.71, "asymmetry": 0.95, "Vzz_axis": "along b", "isotope": "35Cl", "quadrupole_coupling_size_MHz": 3.37, "highest_NQR_line_MHz": 1.92}, "Cl2": {"Vzz_1e21_V_per_m2": 1.51, "asymmetry": 0.77, "Vzz_axis": "at 27° to its shortest bond (to Ca)", "isotope": "35Cl", "quadrupole_coupling_size_MHz": 2.98, "highest_NQR_line_MHz": 1.63}}}, "ground_state": {"method": "r²SCAN+rVV10", "program": "dft", "energy_above_hull_meV_per_atom": 31, "magnetic_order": "none"}, "notes_on_the_results": {"notes": ["By Löwdin's projections, Cl1's p orbital along the axis of Vzz holds 1.84 electrons, and the two across it 1.84 each on average; Cl2's p orbital along the axis of Vzz holds 1.83 electrons, and the two across it 1.83 each on average. These counts move charge from anions to cations, so they compare only between sites with like neighbours, and to about 0.03 electron. In our tests an imbalance of under 0.2 electron followed the gradient poorly.", "Where the asymmetry is near 1, Vzz's sign and axis say little."]}, "run_times": {"this_property": ["r²SCAN+rVV10 single point with electric field gradients (8 atoms, 160 k-points): 40 s on 4 vCPUs (Intel Xeon).", "r²SCAN+rVV10 single point (8 atoms, 160 k-points): 52 s on 4 vCPUs (Intel Xeon).", "Together these used 6.1 vCPU-minutes."]}}